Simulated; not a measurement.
{"formula": "Ba2Zn3", "space_group": "Immm", "property": "barrier to an atom's migration", "of": {"atom": "Zn", "mechanism": "vacancy", "path": "the easiest that leads in all three directions"}, "method": {"name": "r²SCAN in a supercell, on paths from nudged elastic bands in the learned potential PET-MAD", "program": "The DFT code, with UPET 0.3.1 and ASE 3.30 for the paths", "known_error": ""}, "notes": ["The barrier is the least energy, above the lowest form of one isolated vacancy, at which the hops that were found join into one network in three directions. The energy to make the vacancy, its binding to other defects, and zero-point motion are left out.", "The supercell has 60 atoms and repeats every 12.2 Å, with the crystal's lattice held. The vacancy is neutral, since the crystal is a metal.", "The potential's own figures come from structures that the learned potential PET-MAD relaxed and DFT didn't. The potential was trained on r²SCAN.", "An element's sites are numbered in the order in which the structure lists them.", "The search follows a limited number of forms and hops, and can miss a lower path.", "Fixed settings of the search for hops, unless a run says otherwise: BFGS relaxes the defect's forms to 0.015 eV/Å or for 150 steps, whichever comes first. Each hop is first relaxed halfway along, in up to 5 of the roomiest ways past the atoms in between. Only hops that may bear on a barrier, and a few more, get a band, by one of those ways. Another way gets one only if its middle lies below that band's top, so a lower way can be missed. A band starts with 5 to 9 images between its ends, and has springs of 1 eV/Å² and the improved tangent. FIRE moves it to 0.3 eV/Å or for 25 steps, and then, with its top image climbing and looser limits for the others, to 0.04 eV/Å or for 80 steps. A band that passes a resting place is split there. A top image that hasn't settled is then moved on its own, by BFGS. A hop is given up if its ends relax to other places, if over 0.12 eV/Å is left on its top image, or if an atom jumps over 2.2 Å between images. In a larger cell BFGS relaxes each form and saddle to 0.01 eV/Å or for 110 steps, with a saddle kept from moving along its unstable mode, or along its band if none is found. It counts as lost there if its fastest atom's distance to one of its 4 nearest neighbours changes by over 0.3 Å. Any band still running 120 minutes into the search is stopped, and so is any relaxation at 180 minutes.", "Fixed settings of the denser bands in PET-MAD: up to 12 hops that still have no saddle, and may decide the easiest path or the barrier that was asked for, get such bands from two starts, and keep the lower. Those have 7 to 35 images between their ends, whatever number the run has set, and springs of 5 eV/Å². FIRE moves them whole for up to 250 steps, and only then do their top images climb, by BFGS. They are given up 220 minutes into the search, and in this potential the search's other two limits on time are 180 minutes longer than usual.", "Fixed settings of DFT's correction of a hop: it takes up to 10 quasi-Newton steps, which start from the potential's force constants and move no atom over 0.2 Å. They end once the next is predicted to change the energy by under 0.02 eV, or 0.06 after the last that is allowed, and that change is added. A saddle whose first forces reach 0.15 eV/Å (rms) is also tested by a step off it, if any step is left."], "caution": "Some of these results are doubtful; see the notes after them.", "values": {"barrier_in_all_three_directions_eV": 1.58, "hops_calculated_in_DFT": [{"between": "Zn2 and Zn2", "length_Å": 5.75, "saddle_above_the_lowest_form_eV": 1.58}], "neighbours_of_the_moving_atom": {"at_the_limiting_saddle": "2 Zn at 2.58 to 2.85 Å and 4 Ba at 3.01 to 3.31 Å", "nearest_other_atom_there": "Ba at 3.89 Å", "nearest_Zn_there_had_they_not_moved": "2.76 to 3.17 Å", "nearest_Zn_when_it_is_on_its_lattice_site": "3 at 2.51 to 2.58 Å"}, "by_the_learned_potential_alone": {"barrier_in_all_three_directions_without_size_correction_eV": 1.21, "energies_along_the_limiting_hop_without_size_correction_eV": [0.0, 0.26, 0.83, 1.21, 1.11, 1.01, 0.89, 0.78, 0.78, 0.73, 0.23, 0.02], "limiting_hop_bows_by_Å": 2.4}}, "structure": {"cell": {"a": 4.5, "b": 6.298, "c": 10.504}, "sites": [["Ba", "4i", 0, 0, 0.3243], ["Zn", "2b", 0, 0.5, 0.5], ["Zn", "4g", 0, 0.1996, 0]], "relaxed_in": "r²SCAN", "starting_structure": "a calculated one from the Alexandria database"}, "ground_state": {"method": "r²SCAN", "program": "dft", "energy_above_hull_meV_per_atom": 0, "magnetic_order": "none"}, "notes_on_the_results": {"notes": ["In PET-MAD the perfect supercell is slightly unstable: relaxed from small random shifts, its atoms end up to 0.36 Å from their sites, and its energy falls by 3.3 meV per atom, or 0.20 eV in all. The hops are those of the distorted supercell, with one of each kind standing for the rest, though sites that should be alike differ by 0.02 eV.", "As the potential relaxes it in this supercell, without DFT, the vacancy is lowest at Zn2. It is 0.44 eV higher at Zn1.", "The path also needs 1 other kind of hop, with a lower saddle, which this calculation left to the potential. Only hops between Zn's own sites were tried, though in an alloy a path through another element's may be lower. The search tries no hop longer than 6.3 Å, and the 1.58 eV hop is nearly that long, so it may have missed a lower path. As the potential relaxes it, the path of the 1.58 eV hop bows 2.4 Å, so there may be other ways between its ends, which weren't followed.", "The barrier isn't corrected for the strain between the defect and its periodic copies, which is often worth 0.1 eV. The potential's correction, from a cell of 240 atoms (18.5 Å), wasn't applied, since not every form and saddle could be followed into that cell.", "On the potential's vacancy and saddle, r²SCAN found forces of 0.10 eV/Å (rms). Relaxing them in r²SCAN moved atoms by up to 0.19 Å. That took 2 steps for the vacancy and 2 steps for the saddle.", "Of 7 candidate hops, the potential has a finished band for 5. With no correction for the cell's size, it has the limiting hop's top at 1.21 eV. The lowest hops that this calculation left to the potential are one from Zn2 to Zn2, of 2.51 Å along b, with its top at 0.03 eV; one from Zn2 to Zn1, of 2.58 Å in the ab plane, at 0.52 eV; one from Zn2 to Zn2, of 3.78 Å along b, at 0.85 eV. Those with no finished band include one from Zn1 to Zn1, of 6.30 Å along b, whose roughly relaxed middle lies at 1.27 eV.", "The easiest path, which crosses the crystal along a, takes 0.69 eV with a size correction, by a calculation that rests partly on structures which only the potential relaxed.", "In the supercell the potential has 0.52 eV for the saddle that limits its own easiest path, and on the same structures, with no atom moved, a second potential, PET-OMat, has 0.41 eV."]}, "run_times": {"this_property": ["The learned potential PET-MAD, relaxations and nudged elastic bands for a vacancy's hops, then single points of the smaller cell in PET-OMat (59 atoms, at least 5 paths, minima and saddles relaxed again with 239 atoms): 24 min on 16 vCPUs (AMD EPYC).", "The learned potential PET-MAD, finite-difference Hessian to precondition DFT's steps, 2 runs (59 atoms): 27 to 34 s each on 4 vCPUs (Intel Xeon).", "r²SCAN single point, 6 runs (59 atoms, 36 k-points): 79 s to 2.0 min each on 16 vCPUs, summing to 9.9 min.", "Together these used 9.0 vCPU-hours."]}}